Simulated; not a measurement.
{"formula": "SrTb2Se4", "space_group": "Pnma", "property": "band gap", "method": {"name": "HSE06, without phonons or spin–orbit coupling", "program": "our DFT code", "known_error": "In our tests on six semiconductors with 4f electrons in the core, HSE06's gap was narrower than the measured one, mostly an edge of absorption, by 0.35 eV on average and by up to 0.6."}, "notes": ["Real 4f levels can lie within the gap, and absorb light below it.", "The remaining notes are on the crystal's structure and ground state.", "Tb is calculated as trivalent, with its 4f electrons held in the core, so their moment and levels are left out. Its PAW file is pslibrary's, regenerated with an added f projector that was set by agreement with VASP."], "caution": "The crystal's structure or ground state is in some doubt; see the notes after the results.", "values": {"band_gap_eV": 2.12, "gap_type": "direct", "valence_top_at": "Γ", "conduction_bottom_at": "Γ", "least_direct_gap_eV": 2.12}, "structure": {"cell": {"a": 12.512, "b": 4.137, "c": 14.929}, "sites": [["Sr", "4c", 0.2418, 0.25, 0.1642], ["Tb", "4c", 0.0665, 0.25, 0.3901], ["Tb", "4c", 0.0817, 0.25, 0.9012], ["Se", "4c", 0.0887, 0.25, 0.5791], ["Se", "4c", 0.2929, 0.25, 0.8252], ["Se", "4c", 0.368, 0.25, 0.5291], ["Se", "4c", 0.4761, 0.25, 0.2841]], "relaxed_in": "r²SCAN+rVV10", "starting_structure": "a calculated one from the Materials Project"}, "ground_state": {"method": "r²SCAN+rVV10", "program": "our DFT code", "energy_above_hull_meV_per_atom": 0, "band_gap_eV": 1.71, "magnetic_order_without_4f_moments": "none"}, "notes_on_the_results": {"notes": ["The remaining notes are on the crystal's structure and ground state.", "Learned potentials relaxed some other structures of this formula and put them higher, and DFT didn't calculate them, so one may still be lower."]}, "run_times": {"this_property": ["Our DFT code, HSE06 single point with band energies (28 atoms, 12 k-points, bands at 4 k-points): 9.2 min on 32 vCPUs (Intel Xeon)."]}}